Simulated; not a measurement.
{"formula": "Au2Si", "space_group": "C2/m", "property": "relaxed structure and formation energy", "method": {"name": "r²SCAN", "program": "our DFT code", "known_error": "On alloys and other crystals with few anions or none in our tests, it missed measured formation enthalpies by 0.05 eV per atom and volumes by 1.5% on average. Its competing phases and elements may have used any of our builds. Put on one zero, their energies agreed within 0.13 meV per atom in nine of ten, but about one magnetic run in fifty ended in another state."}, "notes": ["The values with spin–orbit coupling rest on a further run, with no atom moved. All the others leave it out. In our tests on six compounds, our DFT code and VASP differed by 0.01 eV per atom on average in the coupling's effect on the formation energy.", "The hull is built from a list of measured and predicted phases of these elements, in the same method. Most of those were relaxed by a learned potential and then loosely by DFT, which in a few left the potential's cell as it was.", "In our tests the cohesive energies of 22 transition metals missed by 0.4 eV per atom on average, and a compound carries its elements' errors in proportion.", "The states at the Fermi level are averaged over about 0.1 eV.", "A label such as Au1 counts that element's sites, in the structure's order.", "The formation energy is relative to fcc Au and diamond Si."], "structure": {"cell": {"a": 11.643, "b": 3.221, "c": 6.241, "beta": 113.93}, "sites": [["Au", "4i", 0.0311, 0, 0.2681], ["Au", "4i", 0.2557, 0, 0.7001], ["Si", "4i", 0.3573, 0, 0.1361]], "relaxed_in": "r²SCAN", "before_relaxation": {"source": "a calculated one from the Alexandria database", "space_group": "C2/m", "cell": {"a": 11.966, "b": 3.198, "c": 6.28, "beta": 114.15}, "sites": [["Au", "4i", 0.0308, 0, 0.2664], ["Au", "4i", 0.2539, 0, 0.6982], ["Si", "4i", 0.3574, 0, 0.1346]]}}, "values": {"formation_energy_eV_per_atom": 0.056, "energy_above_hull_meV_per_atom": 72, "cohesive_energy_eV_per_atom": 3.78, "band_gap_eV": 0.0, "states_at_fermi_level_per_eV_per_atom": 0.31, "unenhanced_sommerfeld_coefficient_mJ_per_K2_per_mol_of_atoms": 0.74, "density_g_per_cm3": 13.1, "volume_Å3_per_atom": 17.83, "magnetic_order": "none", "formation_energy_with_spin_orbit_eV_per_atom": 0.037, "band_gap_with_spin_orbit_eV": 0.0, "states_at_fermi_level_with_spin_orbit_per_eV_per_atom": 0.32, "dimensions_of_bonding": 3, "is_polar": false, "nearest_neighbours_Å": {"Au–Si": 2.45}, "neighbours": {"Au1": "2 Si at 2.45 Å (82° apart) and 4 Au (3 at 2.90 and 1 at 3.12 Å)", "Au2": "3 Si (1 at 2.49 and 2 at 2.54 Å) and 7 Au (3 at 2.90, 2 at 2.93 and 2 at 3.22 Å)", "Si": "5 Au (2 at 2.45, 1 at 2.49 and 2 at 2.54 Å) and 2 Si at 2.88 Å"}, "lowest_mixture_of_other_formulas": [{"formula": "Au4Si", "space_group": "I-42m", "share_of_atoms": 0.833, "formation_energy_eV_per_atom": -0.019, "structure_is_from": "OQMD"}, {"formula": "Si", "share_of_atoms": 0.167}], "energy_above_that_mixture_meV_per_atom": 72}, "notes_on_the_results": {"notes": ["DFT reaches this structure both by itself and after a learned potential has taken the relaxation's first steps. No distortion of lower symmetry was looked for, except any that an order of spins or orbitals brings, so the crystal may be unstable against one.", "Another structure of this formula, one from OQMD in space group Pna2_1, lies 56 meV per atom below the crystal. That structure has a formation energy of 0.000 eV per atom and 18.4 Å³ per atom, and is listed with 12 atoms in its primitive cell. On its own mesh of k-points, that structure's gap is zero in r²SCAN.", "No lower state came from starting with parallel spins."]}, "run_times": {"relaxation_and_ground_state": ["The learned potential PET-MAD, first guess at the structure, which DFT may not use (6 atoms): 12 s on 4 vCPUs (AMD EPYC).", "Our DFT code, r²SCAN single point, 6 runs (6 atoms): from 11 s (324 k-points, light settings) to 28 s (864 k-points) on 4 vCPUs (Intel Xeon), summing to 1.7 min.", "Our DFT code, r²SCAN relaxation, 3 runs (6 atoms): from 15 s (864 k-points, 6 steps) to 21 s (432 k-points, 8 steps) on 16 vCPUs (Intel Xeon), summing to 52 s.", "Our DFT code, r²SCAN relaxation (6 atoms, 144 k-points, 5 steps): 15 s on 4 vCPUs (Intel Xeon).", "Our DFT code, r²SCAN single point with band energies (6 atoms, 432 k-points, bands at 577 k-points): 12 s on 16 vCPUs (Intel Xeon).", "Our DFT code, r²SCAN single point with density of states (6 atoms, 225 k-points, 1,800-point k-mesh for the density of states): 9 s on 16 vCPUs (Intel Xeon).", "Our DFT code, r²SCAN+SOC single point with density of states (6 atoms, 225 k-points, 1,800-point k-mesh for the density of states): 35 s on 16 vCPUs (Intel Xeon).", "Together these used 38 vCPU-minutes."]}}